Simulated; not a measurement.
{"formula": "MnNb2Se4", "space_group": "C2/m", "property": "magnetic ground state among collinear orders", "method": {"name": "r²SCAN", "program": "dft", "known_error": "On metals of V to Ni other than oxides and halides in our tests, it told rightly whether a magnet has a net moment or is an antiferromagnet in 82 of 96, made strong magnets' net moments 14% too large on average, and gave moments to 13 of 22 that have no magnetic order."}, "notes": ["The moments are spins alone, and a site's is that within a sphere whose radius is about 0.4 of its atom's shortest bond.", "Without a U, r²SCAN can turn an insulating sulfide or selenide with moments into a metal, as r²SCAN did GaV₄S₈ in our tests, though most such metals had no gap in HSE06 either.", "r²SCAN can give a metal moments that are too large, or that the real one lacks, and can choose the wrong order."], "caution": "Some of these results are doubtful; see the notes after them.", "structure": {"cell": {"a": 14.09, "b": 3.565, "c": 6.341, "beta": 115.94}, "sites": [["Mn", "2a", 0, 0, 0], ["Nb", "4i", 0.2545, 0, 0.3173], ["Se", "4i", 0.1063, 0, 0.456], ["Se", "4i", 0.3597, 0, 0.0211]], "relaxed_in": "r²SCAN", "starting_structure": "a calculated one from the Alexandria database"}, "values": {"magnetic_order": "antiferromagnetic", "kind_of_order_is_decided_in_this_method": true, "net_moment_μB_per_formula_unit": 0.0, "site_moments_μB": {"Mn": [4.22, -4.22], "Nb": [0.1, -0.1]}, "list_of_orders": [{"order": "the ground state's order (spins opposed in none of the Mn–Mn pairs at 3.56 Å, all at 6.34 Å and all at 7.27 Å)", "energy_meV_per_magnetic_atom": -19.3}, {"order": "spins opposed in none of the Mn–Mn pairs at 3.56 Å, all at 6.34 Å and 3/4 at 7.27 Å", "energy_meV_per_magnetic_atom": -6.9}, {"order": "spins opposed in half of the Mn–Mn pairs at 3.56 Å, all at 6.34 Å and 3/8 at 7.27 Å", "energy_meV_per_magnetic_atom": -5.2}, {"order": "spins opposed in half of the Mn–Mn pairs at 3.56 Å, none at 6.34 Å and 5/8 at 7.27 Å", "energy_meV_per_magnetic_atom": -1.9}, {"order": "parallel spins", "energy_meV_per_magnetic_atom": 0}, {"order": "spins opposed in all of the Mn–Mn pairs at 3.56 Å, all at 6.34 Å and 1/4 at 7.27 Å", "energy_meV_per_magnetic_atom": 3.7}]}, "ground_state": {"method": "r²SCAN", "program": "dft", "energy_above_hull_meV_per_atom": 21}, "notes_on_the_results": {"notes": ["By their coarse meshes of k-points, the list's energies can be several meV off.", "Spins are parallel out to 3.56 Å, and opposed in all of the Mn–Mn pairs at 6.34 Å and in none at 7.13 Å.", "This is the lowest state found from nine collinear starts. The list's distances and energies, per Mn, are from rougher runs with fewer k-points, on the structure relaxed from parallel spins. With the full k-points, and relaxed only where that promised a gain, this state lies 18.1 meV per Mn below parallel spins. The list leaves out further states, from +0.3 up."]}}